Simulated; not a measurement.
{"reaction": "VF3 → VF2 + F", "what": "Loss of F from vanadium trifluoride as a radical, in the gas", "about": "Each species is calculated as one uncharged molecule in vacuum, in its lowest form found, whatever its form in a real solid, liquid or vapour. Molecules are chosen to fill series, and some have never been made.", "series": ["Loss of F from MF3 as a radical, in the gas", "Loss of X from VX3 as a radical, in the gas", "Loss of F from VFₙ as a radical, in the gas"], "method": {"program": "The DFT code, in Gaussian basis sets, with all electrons and scalar relativity (X2C).", "structures": "Shapes, conformers and spins were searched with the learned potential OrbMol-v2. The lowest few of each spin were then relaxed in PBE0-D3(BJ), which also gave the harmonic vibrations. That used x2c-TZVPPall on C and H, and the energies' basis on other atoms.", "energies": "Single points on those structures, each with a search for lower electronic states, in x2c-TZVPPall (quadruple zeta from K on) with added diffuse functions, and with no counterpoise correction. Open shells are unrestricted, and so is a singlet where that lowers it. Each species has the spin that is lowest in ωB97M-V, which is the main method. ωB97M(2) is a double hybrid. Its second-order term can fail badly for a partly filled d shell, above all in the first row.", "CCSD(T)": "On restricted Hartree–Fock orbitals, in x2c-TZVPPall, plus MP2's change on going to x2c-QZVPPall with added diffuse functions. Hf to Hg instead have cc-pwCVTZ-PP and cc-pwCVQZ-PP, with core potentials. The valence is correlated, with any shells just under it, and the rest is frozen. It isn't extrapolated to a complete basis. Where CCSD(T)'s reference wasn't Hartree–Fock's lowest determinant, both runs of MP2 kept that reference, by maximum overlap. ", "thermal_terms": "An ideal gas at 1 bar, of rigid rotors with PBE0-D3(BJ)'s unscaled harmonic vibrations. The entropy of modes under about 100 cm⁻¹ is damped by Grimme's formula. Only one conformer counts, so entropies and free energies of floppy molecules are rough. All the methods share these terms, and the spin–orbit shift.", "charges_and_bond_orders": "Intrinsic charges and spin populations come from the DFT code's own form of intrinsic atomic orbitals, and bond orders are Wiberg–Mayer indices in similar orbitals.", "spin_orbit_coupling": "Only degenerate radicals' first-order lowering is counted, from their PBE0 orbitals, or for a free atom from the DFT code's built-in PBE atom."}, "check_against_measurements": "On 30 measured transition metals' bond enthalpies (nearly all to F, Cl or methyl, and none of them to Zr or Hf), ωB97M-V is off by a mean of 18 kJ/mol (4.8%), and passes the marks that were set beforehand. Its changes between like molecules are 23% off, and 47 of the 49 clear ones have the right sign. The other methods' mean errors are PBE0-D3(BJ) 3.7%, r²SCAN-D4 6.2%, ωB97M(2) 5.3%, CCSD(T) 3.8% on 25. CCSD(T)'s leaves out 1 case with a free Cu atom or opposed spins, withheld by a rule made after this check showed that such values can be far off.", "check_of_the_search": "Of 139 random reactions that were searched again, with 2.5 times the effort and other random starts, 0 of 263 species and 2 of 32 saddles came out over 4 kJ/mol lower. The largest fall in a barrier was 41 kJ/mol (13%). The reaction enthalpies moved by a mean of 0.1 kJ/mol (0.04%). That leaves out 1 whose repeat hadn't ended.", "doubts": ["Some of these results are doubtful; see the notes after them."], "products_less_reactants": {"enthalpy_at_298_K_kJ_per_mol": {"ωB97M-V": 499.0, "PBE0-D3(BJ)": 490.8, "r²SCAN-D4": 521.7, "ωB97M(2)": 502.6, "CCSD(T)": 503.6}, "agreement": "The 5 values agree on its sign. They span 31 kJ/mol, or 6% of ωB97M-V's.", "its_parts_kJ_per_mol": {"ωB97M-V electronic energy": 504.0, "spin–orbit shift": -0.6, "PBE0-D3(BJ) zero-point energy": -7.0, "heating to 298 K": 2.7}, "PBE0-D3(BJ)_entropy_at_298_K_J_per_mol_K": 121, "ωB97M-V_Gibbs_energy_at_1_bar_kJ_per_mol": {"298 K": 463, "500 K": 439, "700 K": 415}, "D3(BJ)_dispersion's_part_of_PBE0's_value_kJ_per_mol": 1.5}, "the_broken_bond_in_PBE0-D3(BJ)": {"ligand": "F", "distances_Å": {"V–F": 1.749}, "bond_order": 0.79, "relaxed_force_constant_N_per_m": 367, "ligand's_intrinsic_charge_e": -0.53, "ligand's_Bader_charge_e": -0.66, "electronic_energy_to_part_the_unrelaxed_fragments_kJ_per_mol": 521, "their_relaxation_afterwards_kJ_per_mol": {"the rest": -25, "the ligand": 0}}, "ceilings_on_the_rate": {"method": "A rough ceiling, as no path was searched: the equilibrium constant, times the rate at which the two products would rejoin if every collision of hard spheres 5 Å across did so, and at most kT/h. A barrier to rejoining, a change of spin or the need to line up makes the real rate lower, perhaps by powers of ten. It's the forward rate alone, in the high-pressure limit, so a small molecule at a reactor's pressure can be far slower, and a surface far faster. The rates aren't checked against measurements, and an error of 10 kJ/mol changes one 8-fold at 300 °C. The methods share their entropies, whose error can be tenfold too, and isn't in the spread.", "200 °C": {"log10_of_the_rate_per_s": {"ωB97M-V": -38.8, "PBE0-D3(BJ)": -37.9, "r²SCAN-D4": -41.3, "ωB97M(2)": -39.2, "CCSD(T)": -39.3}, "spread_across_methods_in_powers_of_ten": 3.4, "in_ωB97M-V": {"set_by": "the products' parting", "ΔH_kJ_per_mol": 499, "log10_of_the_prefactor_of_exp(−ΔH/RT)_per_s": 16.3}}, "300 °C": {"log10_of_the_rate_per_s": {"ωB97M-V": -29.2, "PBE0-D3(BJ)": -28.5, "r²SCAN-D4": -31.3, "ωB97M(2)": -29.6, "CCSD(T)": -29.7}, "spread_across_methods_in_powers_of_ten": 2.8, "in_ωB97M-V": {"set_by": "the products' parting", "ΔH_kJ_per_mol": 499, "log10_of_the_prefactor_of_exp(−ΔH/RT)_per_s": 16.3}}, "400 °C": {"log10_of_the_rate_per_s": {"ωB97M-V": -22.5, "PBE0-D3(BJ)": -21.9, "r²SCAN-D4": -24.3, "ωB97M(2)": -22.8, "CCSD(T)": -22.9}, "spread_across_methods_in_powers_of_ten": 2.4, "in_ωB97M-V": {"set_by": "the products' parting", "ΔH_kJ_per_mol": 499, "log10_of_the_prefactor_of_exp(−ΔH/RT)_per_s": 16.2}}}, "species": [{"species": "VF3", "name": "vanadium trifluoride", "formula": "F3V", "spin": "triplet", "⟨S²⟩_in_ωB97M-V": 2.006, "spins_tried": ["singlet", "triplet"], "electronic_energies_of_other_low_spins_over_this_one_kJ_per_mol": {"broken-symmetry singlet (a mixture of spins, with ⟨S²⟩ = 0.86 in ωB97M-V)": {"ωB97M-V": 32.1, "PBE0-D3(BJ)": 33.6, "r²SCAN-D4": 27.8, "ωB97M(2)": 33.8}}, "starts_relaxed": {"by the learned potential": 34, "by DFT, until clearly higher": 10}, "in_PBE0-D3(BJ)": {"bonds_to_the_centre": [{"ligand": "F", "count": 2, "distances_Å": {"V–F": 1.749}, "bond_order": 0.79, "relaxed_force_constant_N_per_m": 367, "ligand's_intrinsic_charge_e": -0.53}, {"ligand": "F", "count": 1, "distances_Å": {"V–F": 1.733}, "bond_order": 0.83, "relaxed_force_constant_N_per_m": 447, "ligand's_intrinsic_charge_e": -0.51}], "angles_degrees": {"F–V–F": [111, 124]}, "centre's_charge_e": {"intrinsic": 1.57, "Bader": 1.98}, "centre's_intrinsic_spin_population": 2.0, "dipole_moment_D": 0.73, "highest_filled_level_eV": -8.04, "orbital_gap_eV": 4.59, "zero_point_energy_kJ_per_mol": 15.5, "entropy_at_298_K_J_per_mol_K": 311, "strongest_harmonic_infrared_bands_[cm⁻¹,km/mol]": [[105, 41], [145, 44], [191, 8], [677, 303], [795, 269]], "atoms_Å": "V 0.000 0.000 0.000; F 0.227 1.020 -1.403; F 1.214 -0.298 1.201; F -1.611 -0.681 0.030"}}, {"species": "VF2", "name": "vanadium difluoride", "formula": "F2V", "spin": "quartet", "⟨S²⟩_in_ωB97M-V": 3.757, "spins_tried": ["doublet", "quartet"], "electronic_energies_of_other_low_spins_over_this_one_kJ_per_mol": {"broken-symmetry doublet (a mixture of spins, with ⟨S²⟩ = 1.75 in ωB97M-V)": {"ωB97M-V": 68.1, "PBE0-D3(BJ)": 76.3, "r²SCAN-D4": 67.7, "ωB97M(2)": 79.9}}, "starts_relaxed": {"by the learned potential": 14, "by DFT, until clearly higher": 6}, "in_PBE0-D3(BJ)": {"bonds_to_the_centre": [{"ligand": "F", "count": 2, "distances_Å": {"V–F": 1.768}, "bond_order": 0.74, "relaxed_force_constant_N_per_m": 395, "ligand's_intrinsic_charge_e": -0.58}], "angles_degrees": {"F–V–F": [172]}, "centre's_charge_e": {"intrinsic": 1.16, "Bader": 1.45}, "centre's_intrinsic_spin_population": 3.07, "dipole_moment_D": 0.39, "highest_filled_level_eV": -6.68, "orbital_gap_eV": 4.34, "zero_point_energy_kJ_per_mol": 8.5, "entropy_at_298_K_J_per_mol_K": 273, "strongest_harmonic_infrared_bands_[cm⁻¹,km/mol]": [[617, 2], [770, 291]], "atoms_Å": "V 0.000 0.000 0.000; F 1.714 -0.129 0.414; F -1.655 0.027 -0.621"}}, {"species": "F", "name": "fluorine atom", "formula": "F", "smiles": "[F]", "spin": "doublet", "⟨S²⟩_in_ωB97M-V": 0.752}], "notes_on_the_results": {"doubts": ["The DFT code warned of VF3 in CCSD(T) (reference not lowest), so that method's value is less sure."]}, "run_times": ["search over shapes, conformers and spins, with the learned potential OrbMol-v2, 2 runs (3 to 4 atoms): 11 to 30 s each on 4 vCPUs (AMD EPYC).", "PBE0-D3(BJ) relaxations and vibrations, in the DFT code, 3 runs (1 to 4 atoms): 4 to 1,084 s each on 4 vCPUs (AMD EPYC).", "single points in four functionals, with PBE0's charges and bond orders, in the DFT code, 5 runs (1 to 4 atoms): 3 to 191 s each on 4 vCPUs (AMD EPYC).", "CCSD(T) in a triple-zeta basis, and MP2 in a quadruple-zeta one, in the DFT code, 2 runs (4 atoms): 134 to 148 s each on 8 vCPUs (AMD EPYC, Intel Xeon).", "CCSD(T) in a triple-zeta basis, and MP2 in a quadruple-zeta one, in the DFT code, 2 runs (1 to 3 atoms): 4 to 52 s each on 4 vCPUs (AMD EPYC).", "PBE0-D3(BJ) single points of the two unrelaxed fragments, in the DFT code (3 atoms): 14 s on 4 vCPUs (AMD EPYC)."]}